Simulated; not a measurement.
{"formula": "BaCu3Te3", "space_group": "P6_3/m", "property": "Bader charges", "method": {"name": "r²SCAN+rVV10, with Bader's analysis of the density", "program": "our DFT code", "known_error": "In our tests on over 100 crystals, our DFT code's and VASP's mean charges of an element differed by 0.01 e in the median, and by about 0.3 e at most, in perchlorates, where our DFT code's match a calculation with all the electrons."}, "notes": ["A Bader charge is not an oxidation state: in a salt it's usually smaller, and in an alloy it also counts how the atoms share the space.", "Our own script averages the atoms' charges, and gives any maximum of the density on a bond between two like atoms of a non-metal or metalloid to those atoms.", "Electrons between the atoms, as in an electride, count as an atom's unless the density has a maximum there.", "The values leave out spin–orbit coupling."], "values": {"mean_charges_e": {"Ba": 1.32, "Cu": 0.15, "Te": -0.59}, "mean_basin_volumes_Å3": {"Ba": 25.1, "Cu": 15.8, "Te": 36.3}}, "structure": {"cell": {"a": 9.962, "c": 4.497}, "sites": [["Ba", "2c", "1/3", "2/3", 0.25], ["Cu", "6h", 0.4191, 0.0558, 0.25], ["Te", "6h", 0.3834, 0.2986, 0.25]], "relaxed_in": "r²SCAN+rVV10", "starting_structure": "a calculated one from the Alexandria database"}, "ground_state": {"method": "r²SCAN+rVV10", "program": "our DFT code", "energy_above_hull_meV_per_atom": 72, "magnetic_order": "none"}, "notes_on_the_results": {"notes": ["The basins leave out 6% of the cell, where the density is under 0.001 electrons per bohr³."]}, "run_times": {"this_property": ["Our DFT code, r²SCAN+rVV10 single point with Bader charges (14 atoms, 275 k-points): 19 s on 16 vCPUs (AMD EPYC)."]}}